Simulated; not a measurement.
{"formula": "AuCrSe4", "space_group": "P2/m", "property": "effective masses", "method": {"name": "r²SCAN without spin–orbit coupling or phonons, as the bare bands' conductivity masses, averaged over each edge's carriers at 300 K", "program": "The DFT code and BoltzTraP2 26.3.1", "known_error": "We have no test on magnets, whose masses depend strongly on the functional."}, "notes": ["A carrier's mass is the harmonic mean over directions.", "The distance to the next band is the least at one k-point, among the states within 0.1 eV of the edge.", "The moments are held in their order, which a real crystal may have lost at 300 K. Another order, even of nearly the same energy, can halve or double a heavy mass.", "The remaining notes are on the crystal's structure and ground state.", "r²SCAN can choose the wrong magnetic order, or give one to a crystal that really has none."], "caution": "Some of these results are doubtful; see the notes after them.", "structure": {"cell": {"a": 5.088, "b": 3.716, "c": 7.206, "beta": 91.69}, "sites": [["Au", "1a", 0, 0, 0], ["Cr", "1f", 0, 0.5, 0.5], ["Se", "2m", 0.3089, 0, 0.3961], ["Se", "2n", 0.2089, 0.5, 0.8244]], "relaxed_in": "r²SCAN", "starting_structure": "a calculated one, made by putting other elements into a structure from the Materials Project or the Crystallography Open Database and relaxing it with the learned potential PET-OMat"}, "values": {"electron_mass_mₑ": 0.55, "electron_masses_by_direction_mₑ": {"along [10−1]": 0.35, "along b": 0.4, "at 19° from [101]": 10}, "electron_density_of_states_mass_mₑ": 2.4, "effective_density_of_conduction_states_at_300_K_per_cm3": 9.2e+19, "distance_to_the_next_conduction_band_of_its_spin_eV": 0.0, "hole_mass_mₑ": 0.52, "hole_masses_by_direction_mₑ": {"at 3° from the normal to the bc plane": 0.34, "along b": 0.63, "at 3° from c": 0.81}, "hole_density_of_states_mass_mₑ": 0.53, "effective_density_of_valence_states_at_300_K_per_cm3": 9.6e+18, "distance_to_the_next_valence_band_of_its_spin_eV": 0.55}, "ground_state": {"method": "r²SCAN", "program": "dft", "energy_above_hull_meV_per_atom": 0, "magnetic_order": "antiferromagnetic"}, "notes_on_the_results": {"notes": ["The gap of these bands, 0.19 eV, is well under HSE06's, 0.61, but HSE06 can overstate the gaps of such compounds, so either may be the nearer.", "The real crystal may be a metal, without these band edges.", "The magnetic cell is twice as large as the crystal's primitive cell. That folds the bands, so the next band can be the same one, brought from another wavevector.", "The remaining notes are on the crystal's structure and ground state.", "Calculated moments can open a gap as narrow as this crystal's in one that is really a metal, as r²SCAN's do in TaSe₂, though a real gap may also be wider."]}, "run_times": {"this_property": ["r²SCAN single point with band energies, 7 runs (12 atoms, 144 k-points, spin-polarised): from 17 s (bands at 1 k-point) to 1.7 min (bands at 320 k-points) on 16 vCPUs, summing to 5.5 min.", "BoltzTraP2, band interpolation and Boltzmann transport (12 atoms, 8 bands, 756 irreducible k-points): 31 s on 4 vCPUs (AMD EPYC).", "Together these used 90 vCPU-minutes."]}}